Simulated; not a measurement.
{"formula": "K2GaF5", "space_group": "C2/m", "property": "electric field gradients and quadrupole couplings", "method": {"name": "r²SCAN", "program": "dft", "known_error": "In our tests on 74 crystals, 83 quadrupole couplings of various elements lay typically 10% from the measured ones, and within 25% four times in five, though small ones can be far off."}, "notes": ["The gradients are for atoms at rest. Vzz is the tensor's principal value of largest size. A coupling is the size of eQVzz/h, for the isotope's tabulated quadrupole moment Q (Stone, IAEA, INDC(NDS)-0833, 2021). A site's number counts its element's sites in the structure's order.", "The remaining notes are on the crystal's structure and ground state.", "The gap of a halide in r²SCAN is typically 25 to 35% too narrow, by our tests."], "structure": {"cell": {"a": 12.96, "b": 5.643, "c": 7.202, "beta": 118.12}, "sites": [["K", "4i", 0.0264, 0, 0.7518], ["K", "4i", 0.333, 0, 0.7254], ["Ga", "4i", 0.3116, 0, 0.2189], ["F", "4e", 0.25, 0.25, 0], ["F", "4i", 0.1603, 0, 0.1943], ["F", "4i", 0.4409, 0, 0.1708], ["F", "8j", 0.1371, 0.2601, 0.5809]], "relaxed_in": "r²SCAN", "starting_structure": "a guess, made by putting other elements into another crystal's structure, and relaxing or resizing it with learned potentials"}, "values": {"sites": {"K1": {"Vzz_1e21_V_per_m2": -0.81, "asymmetry": 0.74, "isotope": "39K", "quadrupole_coupling_size_MHz": 1.19, "highest_NQR_line_MHz": 0.644}, "K2": {"Vzz_1e21_V_per_m2": -1.18, "asymmetry": 0.01, "isotope": "39K", "quadrupole_coupling_size_MHz": 1.72, "highest_NQR_line_MHz": 0.859}, "Ga": {"Vzz_1e21_V_per_m2": -3.14, "asymmetry": 0.57, "Vzz_axis": "towards a neighbouring F", "isotope": "69Ga", "quadrupole_coupling_size_MHz": 13.0, "highest_NQR_line_MHz": 6.84}, "F1": {"Vzz_1e21_V_per_m2": 12.6, "asymmetry": 0.16}, "F2": {"Vzz_1e21_V_per_m2": 9.05, "asymmetry": 0.03}, "F3": {"Vzz_1e21_V_per_m2": 9.79, "asymmetry": 0.15}, "F4": {"Vzz_1e21_V_per_m2": 9.3, "asymmetry": 0.15}}}, "ground_state": {"method": "r²SCAN", "program": "dft", "energy_above_hull_meV_per_atom": 0, "magnetic_order": "none"}, "notes_on_the_results": {"notes": ["By Löwdin's projections, Ga's p orbital along the axis of Vzz holds 0.39 electrons, and the two across it 0.39 each on average. These counts move charge from anions to cations, so they compare only between sites with like neighbours, and to about 0.03 electron. In our tests an imbalance of under 0.2 electron followed the gradient poorly."]}, "run_times": {"this_property": ["r²SCAN single point with electric field gradients (16 atoms, 200 k-points): 7 s on 16 vCPUs (Intel Xeon).", "r²SCAN single point (16 atoms, 200 k-points): 13 s on 16 vCPUs (Intel Xeon).", "Together these used 5.3 vCPU-minutes."]}}